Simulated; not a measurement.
{"formula": "NaNiF3", "space_group": "Pnma", "property": "infrared spectrum", "method": {"name": "r²SCAN+U (U = 2.4 eV on Ni), from the harmonic vibrations at Γ and the Born charges, with those charges from Berry phases, and with the electronic permittivity in HSE06", "program": "dft", "known_error": "In our tests of r²SCAN on 200 measured infrared and Raman lines of 41 crystals, half of the frequencies were within 1.6% and nine in ten within 7%, soft ones worst, but no intensity was compared with a measurement; none of those tests was on a magnet."}, "notes": ["In our tests HSE06's electronic permittivity was 5% below the measured one in MnO, and 7 to 25% below PBEsol+U's in four oxides.", "By symmetry, the optical modes are 7Ag + 5B1g + 7B2g + 5B3g, seen in Raman spectra alone; 9B1u + 7B2u + 9B3u, seen in infrared spectra alone; and 8Au, seen in neither.", "Only a few kinds of bond are examined in naming a mode's motion, so it may also stretch others.", "The lines are at their harmonic, transverse frequencies. Stability away from Γ wasn't calculated. Intensities are areas, averaged over directions and for a mole of the formula as it's written. A relative one has the largest as 100, and is null where symmetry forbids the line. Brackets give the direction of the field that is absorbed. Only the main shares of the kinetic energy are given.", "The remaining notes are on the crystal's structure and ground state.", "In our tests on five chlorides and bromides, the gap in r²SCAN with a U was up to 1.5 eV too narrow. We have tested no fluoride, whose gap may be several eV too narrow.", "r²SCAN+U can choose the wrong magnetic order, or give one to a crystal that really has none."], "structure": {"cell": {"a": 5.539, "b": 7.652, "c": 5.325}, "sites": [["Na", "4c", 0.0622, 0.25, 0.4819], ["Ni", "4a", 0, 0, 0], ["F", "4c", 0.4633, 0.25, 0.6073], ["F", "8d", 0.1997, 0.5557, 0.6954]], "relaxed_in": "r²SCAN+U (U = 2.4 eV on Ni)", "starting_structure": "a measured one from the Crystallography Open Database"}, "values": {"infrared_active_lines": 25, "strongest_line_cm-1": 436, "its_intensity_km_per_mol": 176, "total_intensity_km_per_mol": 964, "highest_polar_longitudinal_frequency_cm-1": 537, "lines": [{"frequency_cm-1": 87, "symmetry": "Au", "relative_intensity": null, "raman_active": false, "kinetic_energy": "F 44%, Ni 36%, Na 21%"}, {"frequency_cm-1": 98, "symmetry": "B2u (∥ b)", "relative_intensity": 11, "raman_active": false, "kinetic_energy": "F 50%, Ni 39%"}, {"frequency_cm-1": 116, "symmetry": "Ag", "relative_intensity": null, "raman_active": true, "kinetic_energy": "F 90%"}, {"frequency_cm-1": 125, "symmetry": "B1g", "relative_intensity": null, "raman_active": true, "kinetic_energy": "F 93%"}, {"frequency_cm-1": 139, "symmetry": "B3u (∥ a)", "relative_intensity": 5, "raman_active": false, "kinetic_energy": "Na 48%, F 27%, Ni 25%"}, {"frequency_cm-1": 140, "symmetry": "B3g", "relative_intensity": null, "raman_active": true, "kinetic_energy": "Na 59%, F 41%"}, {"frequency_cm-1": 143, "symmetry": "B2g", "relative_intensity": null, "raman_active": true, "kinetic_energy": "F 57%, Na 43%"}, {"frequency_cm-1": 147, "symmetry": "B1u (∥ c)", "relative_intensity": 0, "raman_active": false, "kinetic_energy": "Na 43%, F 29%, Ni 28%"}, {"frequency_cm-1": 149, "symmetry": "Ag", "relative_intensity": null, "raman_active": true, "kinetic_energy": "Na 73%, F 27%"}, {"frequency_cm-1": 152, "symmetry": "Au", "relative_intensity": null, "raman_active": false, "kinetic_energy": "Na 73%, Ni 18%"}, {"frequency_cm-1": 153, "symmetry": "Au", "relative_intensity": null, "raman_active": false, "kinetic_energy": "Ni 80%, F 20%"}, {"frequency_cm-1": 154, "symmetry": "B2u (∥ b)", "relative_intensity": 24, "raman_active": false, "kinetic_energy": "Na 54%, Ni 33%"}, {"frequency_cm-1": 167, "symmetry": "B2g", "relative_intensity": null, "raman_active": true, "kinetic_energy": "F 61%, Na 39%"}, {"frequency_cm-1": 173, "symmetry": "B1u (∥ c)", "relative_intensity": 21, "raman_active": false, "kinetic_energy": "Na 51%, F 42%"}, {"frequency_cm-1": 174, "symmetry": "B1g", "relative_intensity": null, "raman_active": true, "kinetic_energy": "Na 52%, F 48%"}, {"frequency_cm-1": 178, "symmetry": "B3u (∥ a)", "relative_intensity": 6, "raman_active": false, "kinetic_energy": "F 51%, Ni 33%, Na 17%"}, {"frequency_cm-1": 184, "symmetry": "Au", "relative_intensity": null, "raman_active": false, "kinetic_energy": "F 84%, Ni 16%"}, {"frequency_cm-1": 193, "symmetry": "Ag", "relative_intensity": null, "raman_active": true, "kinetic_energy": "F 96%"}, {"frequency_cm-1": 201, "symmetry": "B3u (∥ a)", "relative_intensity": 0, "raman_active": false, "kinetic_energy": "F 40%, Ni 32%, Na 28%"}, {"frequency_cm-1": 209, "symmetry": "B3g", "relative_intensity": null, "raman_active": true, "kinetic_energy": "F 60%, Na 40%"}, {"frequency_cm-1": 210, "symmetry": "B3u (∥ a)", "relative_intensity": 4, "raman_active": false, "kinetic_energy": "F 64%, Na 28%"}, {"frequency_cm-1": 215, "symmetry": "B1u (∥ c)", "relative_intensity": 1, "raman_active": false, "kinetic_energy": "F 68%, Na 16%, Ni 16%"}, {"frequency_cm-1": 216, "symmetry": "B2g", "relative_intensity": null, "raman_active": true, "kinetic_energy": "Na 90%"}, {"frequency_cm-1": 219, "symmetry": "Ag", "relative_intensity": null, "raman_active": true, "kinetic_energy": "Na 82%, F 18%"}, {"frequency_cm-1": 229, "symmetry": "B2u (∥ b)", "relative_intensity": 13, "raman_active": false, "kinetic_energy": "F 49%, Ni 45%"}, {"frequency_cm-1": 241, "symmetry": "B1u (∥ c)", "relative_intensity": 12, "raman_active": false, "kinetic_energy": "Ni 49%, F 41%"}, {"frequency_cm-1": 243, "symmetry": "Au", "relative_intensity": null, "raman_active": false, "kinetic_energy": "Ni 59%, F 40%"}, {"frequency_cm-1": 245, "symmetry": "B2u (∥ b)", "relative_intensity": 13, "raman_active": false, "kinetic_energy": "Ni 53%, F 36%"}, {"frequency_cm-1": 248, "symmetry": "B2g", "relative_intensity": null, "raman_active": true, "kinetic_energy": "F 86%"}, {"frequency_cm-1": 254, "symmetry": "B1g", "relative_intensity": null, "raman_active": true, "kinetic_energy": "F 63%, Na 37%"}, {"frequency_cm-1": 256, "symmetry": "B1u (∥ c)", "relative_intensity": 6, "raman_active": false, "kinetic_energy": "Na 40%, Ni 32%, F 28%"}, {"frequency_cm-1": 268, "symmetry": "B3u (∥ a)", "relative_intensity": 28, "raman_active": false, "kinetic_energy": "Na 44%, F 35%, Ni 21%"}, {"frequency_cm-1": 269, "symmetry": "Ag", "relative_intensity": null, "raman_active": true, "kinetic_energy": "F 74%, Na 26%"}, {"frequency_cm-1": 275, "symmetry": "B3u (∥ a)", "relative_intensity": 38, "raman_active": false, "kinetic_energy": "F 63%, Ni 23%"}, {"frequency_cm-1": 294, "symmetry": "B1u (∥ c)", "relative_intensity": 0, "raman_active": false, "kinetic_energy": "F 88%"}, {"frequency_cm-1": 295, "symmetry": "B3g", "relative_intensity": null, "raman_active": true, "kinetic_energy": "F 99%"}, {"frequency_cm-1": 297, "symmetry": "B2g", "relative_intensity": null, "raman_active": true, "kinetic_energy": "F 94%"}, {"frequency_cm-1": 303, "symmetry": "Ag", "relative_intensity": null, "raman_active": true, "kinetic_energy": "F 97%"}, {"frequency_cm-1": 311, "symmetry": "Au", "relative_intensity": null, "raman_active": false, "kinetic_energy": "Ni 55%, F 40%", "motion": "stretches Ni–F"}, {"frequency_cm-1": 316, "symmetry": "B2u (∥ b)", "relative_intensity": 33, "raman_active": false, "kinetic_energy": "Ni 54%, F 46%", "motion": "stretches Ni–F"}, {"frequency_cm-1": 319, "symmetry": "B2g", "relative_intensity": null, "raman_active": true, "kinetic_energy": "F 92%"}, {"frequency_cm-1": 324, "symmetry": "B1u (∥ c)", "relative_intensity": 56, "raman_active": false, "kinetic_energy": "F 46%, Ni 45%"}, {"frequency_cm-1": 333, "symmetry": "B1u (∥ c)", "relative_intensity": 7, "raman_active": false, "kinetic_energy": "Ni 64%, F 31%", "motion": "stretches Ni–F"}, {"frequency_cm-1": 342, "symmetry": "B3u (∥ a)", "relative_intensity": 0, "raman_active": false, "kinetic_energy": "Ni 54%, F 44%", "motion": "stretches Ni–F"}, {"frequency_cm-1": 361, "symmetry": "B1g", "relative_intensity": null, "raman_active": true, "kinetic_energy": "F 100%", "motion": "stretches Ni–F"}, {"frequency_cm-1": 361, "symmetry": "B3g", "relative_intensity": null, "raman_active": true, "kinetic_energy": "F 100%", "motion": "stretches Ni–F"}, {"frequency_cm-1": 365, "symmetry": "Ag", "relative_intensity": null, "raman_active": true, "kinetic_energy": "F 100%", "motion": "stretches Ni–F"}, {"frequency_cm-1": 379, "symmetry": "B3u (∥ a)", "relative_intensity": 4, "raman_active": false, "kinetic_energy": "F 52%, Ni 46%"}, {"frequency_cm-1": 430, "symmetry": "B2u (∥ b)", "relative_intensity": 18, "raman_active": false, "kinetic_energy": "F 82%, Ni 18%", "motion": "stretches Ni–F"}, {"frequency_cm-1": 433, "symmetry": "Au", "relative_intensity": null, "raman_active": false, "kinetic_energy": "F 81%, Ni 19%", "motion": "stretches Ni–F"}, {"frequency_cm-1": 436, "symmetry": "B3u (∥ a)", "relative_intensity": 100, "raman_active": false, "kinetic_energy": "F 83%, Ni 17%", "motion": "stretches Ni–F"}, {"frequency_cm-1": 440, "symmetry": "Au", "relative_intensity": null, "raman_active": false, "kinetic_energy": "F 83%, Ni 17%", "motion": "stretches Ni–F"}, {"frequency_cm-1": 441, "symmetry": "B2u (∥ b)", "relative_intensity": 72, "raman_active": false, "kinetic_energy": "F 83%, Ni 17%", "motion": "stretches Ni–F"}, {"frequency_cm-1": 444, "symmetry": "B1u (∥ c)", "relative_intensity": 76, "raman_active": false, "kinetic_energy": "F 85%", "motion": "stretches Ni–F"}, {"frequency_cm-1": 474, "symmetry": "B1g", "relative_intensity": null, "raman_active": true, "kinetic_energy": "F 96%", "motion": "stretches Ni–F"}, {"frequency_cm-1": 497, "symmetry": "B2g", "relative_intensity": null, "raman_active": true, "kinetic_energy": "F 100%", "motion": "stretches Ni–F"}, {"frequency_cm-1": 519, "symmetry": "B3g", "relative_intensity": null, "raman_active": true, "kinetic_energy": "F 100%", "motion": "stretches Ni–F"}]}, "ground_state": {"method": "r²SCAN+U", "program": "dft", "energy_above_hull_meV_per_atom": 0, "magnetic_order": "antiferromagnetic"}, "notes_on_the_results": {"notes": ["The Born charges, as means over directions and each element's atoms, are 1.08 for Na, 2.10 for Ni and −1.06 for F. A line's dipole needn't follow from the mean Born charges, since their principal values run from −1.63 to −0.73 for F."]}, "run_times": {"this_property": ["r²SCAN+U finite-difference Γ-point phonons with their ground state (20 atoms, 36 k-points, spin-polarised): 1.8 min on 16 vCPUs (AMD EPYC).", "r²SCAN+U single point with Berry-phase polarisation, 18 runs (20 atoms, 60 k-points, spin-polarised): 13 to 21 s each on 16 vCPUs (AMD EPYC), summing to 5.4 min.", "HSE06 single point (20 atoms, 18 k-points, spin-polarised): 33 s on 16 vCPUs (AMD EPYC).", "HSE06 DFPT permittivity and Born charges with their ground state (20 atoms, 18 k-points, further k-points of its own for the field's response, spin-polarised): 7.7 min on 16 vCPUs (AMD EPYC).", "Together these used 4.1 vCPU-hours."]}}